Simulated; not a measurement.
{"formula": "Ru5RhAl6", "space_group": "Cmmm", "property": "relaxed structure and formation energy", "method": {"name": "r²SCAN", "program": "dft", "known_error": "On alloys and other crystals with few anions or none in our tests, it missed measured formation enthalpies by 0.05 eV per atom and volumes by 1.5% on average. Its competing phases and elements may have used any of our builds. Put on one zero, their energies agreed within 0.13 meV per atom in nine of ten, but about one magnetic run in fifty ended in another state."}, "notes": ["A learned potential took the relaxation's first steps, and DFT finished it. No distortion of lower symmetry was looked for, except any that an order of spins or orbitals brings, so the crystal may be unstable against one.", "The hull is built from a list of measured and predicted phases of these elements, in the same method. Most of those were relaxed by a learned potential and then loosely by DFT, which in a few left the potential's cell as it was.", "In our tests the cohesive energies of 22 transition metals missed by 0.4 eV per atom on average, and a compound carries its elements' errors in proportion.", "The states at the Fermi level are averaged over about 0.1 eV.", "A label such as Ru1 counts that element's sites, in the structure's order.", "The formation energy is relative to hcp Ru, fcc Rh and fcc Al.", "Our list of phases has no other structure of this formula, so none was compared."], "values": {"formation_energy_eV_per_atom": -0.804, "energy_above_hull_meV_per_atom": 2, "cohesive_energy_eV_per_atom": 5.68, "band_gap_eV": 0.0, "states_at_fermi_level_per_eV_per_atom": 0.68, "unenhanced_sommerfeld_coefficient_mJ_per_K2_per_mol_of_atoms": 1.6, "density_g_per_cm3": 8.05, "volume_Å3_per_atom": 13.24, "magnetic_order": "none", "dimensions_of_bonding": 3, "is_polar": false, "nearest_neighbours_Å": {"Ru–Al": 2.57, "Rh–Al": 2.58}, "neighbours": {"Ru1": "8 Al (4 at 2.58 and 4 at 2.59 Å), 4 Ru at 2.97 Å and 2 Rh at 2.98 Å", "Ru2": "8 Al (2 at 2.57 and 6 at 2.58 Å) and 6 Ru (2 at 2.97, 2 at 2.98 and 2 at 2.99 Å)", "Ru3": "8 Al at 2.58 Å, 2 Rh at 2.97 Å and 4 Ru (2 at 2.98 and 2 at 2.99 Å)", "Rh": "8 Al (4 at 2.58 and 4 at 2.59 Å) and 6 Ru (4 at 2.97 and 2 at 2.98 Å)", "Al1": "6 Ru (2 at 2.57 and 4 at 2.58 Å), 2 Rh at 2.58 Å and 6 Al (2 at 2.98 and 4 at 2.99 Å)", "Al2": "7 Ru (6 at 2.58 and 1 at 2.59 Å), 1 Rh at 2.59 Å and 6 Al (2 at 2.96, 2 at 2.98 and 2 at 2.99 Å)"}, "lowest_mixture_of_other_formulas": [{"formula": "RuAl", "space_group": "Pm-3m", "share_of_atoms": 0.667, "formation_energy_eV_per_atom": -0.712, "structure_is_from": "the Materials Project"}, {"formula": "RuRhAl2", "space_group": "Fm-3m", "share_of_atoms": 0.333, "formation_energy_eV_per_atom": -0.995, "structure_is_from": "the Materials Project"}], "energy_above_that_mixture_meV_per_atom": 2}, "structure": {"cell": {"a": 4.214, "b": 12.643, "c": 5.963}, "sites": [["Ru", "2a", 0, 0, 0], ["Ru", "4i", 0, 0.3341, 0], ["Ru", "4j", 0, 0.3339, 0.5], ["Rh", "2d", 0, 0, 0.5], ["Al", "4l", 0, 0.5, 0.2499], ["Al", "8n", 0, 0.1676, 0.25]], "relaxed_in": "r²SCAN", "before_relaxation": {"source": "a calculated one from the Alexandria database", "space_group": "Cmmm", "cell": {"a": 4.249, "b": 12.747, "c": 6.008}, "sites": [["Ru", "2a", 0, 0, 0], ["Ru", "4i", 0, 0.3343, 0], ["Ru", "4j", 0, 0.3334, 0.5], ["Rh", "2d", 0, 0, 0.5], ["Al", "4l", 0, 0.5, 0.2502], ["Al", "8n", 0, 0.1674, 0.2495]]}}, "notes_on_the_results": {"notes": ["The relaxed crystal is itself among the listed phases, one from Alexandria.", "No lower state came from starting with parallel or opposed spins."]}, "run_times": {"relaxation_and_ground_state": ["The learned potential PET-MAD, first guess at the structure, which DFT may not use (12 atoms): 11 s on 4 vCPUs (Intel Xeon).", "r²SCAN single point, 11 runs (12 atoms): from 11 s (192 k-points, light settings) to 33 s (192 k-points, spin-polarised, light settings) on 4 vCPUs (AMD EPYC), summing to 3.6 min.", "r²SCAN relaxation, 2 runs (12 atoms): 9 s (270 k-points, 5 steps) and 11 s (540 k-points, 4 steps) on 16 vCPUs (AMD EPYC).", "r²SCAN single point with band energies (12 atoms, 320 k-points, bands at 244 k-points): 8 s on 16 vCPUs (AMD EPYC).", "Together these used 23 vCPU-minutes."]}}